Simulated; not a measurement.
{"formula": "Na2PbF4", "space_group": "Fd-3m", "property": "spin–orbit splittings at the band edges", "method": {"name": "r²SCAN with spin–orbit coupling", "program": "dft", "known_error": "In our tests on 11 semiconductors with no atom heavier than tellurium, r²SCAN's split-off energies were typically 5% under the measured ones (in Carrier and Wei, arXiv:cond-mat/0403409), while its gaps are usually too narrow, and its spin splittings have had only one test against measurement (Sakano et al., arXiv:1205.3005)."}, "notes": ["The bands, and so the gap, were made self-consistent with spin–orbit coupling, with no atom moved.", "The crystal has an inversion, which with time reversal keeps every level twofold, so no band's spins are split.", "Coordinates of k are in the reciprocal axes of the conventional cell.", "The remaining notes are on the crystal's structure and ground state.", "Without spin–orbit coupling, the gap in r²SCAN of a halide of Tl or Pb is typically about 10% too narrow.", "With spin–orbit coupling a gap in r²SCAN is usually too narrow, so it needn't be nearer the real one than the gap without."], "values": {"r²SCAN_gap_without_the_coupling_eV": 4.61, "r²SCAN_gap_with_the_coupling_eV": 4.2, "valence_top_at": "near k = (0.87, 0.13, 0.04)", "conduction_bottom_at": "Γ", "valence_spin_splitting_meV": 0, "valence_spin_splitting_coefficient_α_eV_Å": 0, "conduction_spin_splitting_meV": 0, "conduction_spin_splitting_coefficient_α_eV_Å": 0}, "structure": {"origin_choice": 2, "cell": {"a": 9.67}, "sites": [["Na", "16c", 0, 0, 0], ["Pb", "8b", 0.375, 0.375, 0.375], ["F", "32e", 0.2374, 0.2374, 0.2374]], "relaxed_in": "r²SCAN", "starting_structure": "a calculated one from the Alexandria database"}, "ground_state": {"method": "r²SCAN", "program": "dft", "energy_above_hull_meV_per_atom": 78, "magnetic_order": "none"}, "notes_on_the_results": {"notes": ["Without the coupling, neither edge is a threefold level that lies clear of the other bands, so no split-off energy is given.", "The remaining notes are on the crystal's structure and ground state.", "The crystal's relaxation began in space group I4_1/amd with 14 atoms in the primitive cell, and ended within 0.03 Å of the higher symmetry of space group Fd-3m."]}, "run_times": {"this_property": ["r²SCAN+SOC single point with band energies (14 atoms, 75 k-points, with a search for the band edges over many further k-points): 12 s on 16 vCPUs (Intel Xeon)."]}}